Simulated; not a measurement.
{"formula": "CaBPO5", "space_group": "P3_121", "property": "surface energy and band edges", "of": {"face": "(0 1 -1 1)", "terminations": ["O, with CaB at 0.25 Å beneath it as cut", "2 O, with BO2 at 0.31 Å beneath it as cut"]}, "method": {"name": "r²SCAN on a slab", "program": "dft"}, "notes": ["The cut breaks 18.8 Ca–O (2.32 to 2.80 Å), 5.1 B–O (1.42 to 1.52 Å) and 1.7 P–O (1.58 Å) bonds per nm², for the two new faces together.", "The slab's two sides differ, so its energy and stress are their means, and any pair of numbers is in the order of the terminations.", "The slab is bare and stoichiometric. A learned potential (PET-OMat) chose its cut.", "The remaining notes are on the crystal's structure and ground state.", "The gap in r²SCAN is typically 20 to 30% too narrow, by our tests."], "caution": "Some of these results are doubtful; see the notes after them.", "values": {"mean_surface_energy_J_per_m2": null, "ionisation_energy_eV": null, "electron_affinity_eV": null}, "structure": {"cell": {"a": 6.623, "c": 6.723}, "sites": [["Ca", "3a", 0.3982, 0, "1/3"], ["B", "3a", 0.8977, 0, "1/3"], ["P", "3b", 0.4186, 0, "5/6"], ["O", "3b", 0.9521, 0, "5/6"], ["O", "6c", 0.1368, 0.6033, 0.3193], ["O", "6c", 0.158, 0.3502, 0.0403]], "relaxed_in": "r²SCAN", "starting_structure": "a calculated one from the Materials Project", "slab": {"atoms": 120, "thickness_A": 21.8, "surface_cell": {"a": 6.62, "b": 9.44, "gamma": 110.5}}}, "ground_state": {"method": "r²SCAN", "program": "dft", "energy_above_hull_meV_per_atom": 0, "magnetic_order": "none"}, "notes_on_the_results": {"notes": ["As cut, the slab has an electric field inside, from a polar cut or from charge that passes between its sides, and it wasn't relaxed. Another termination of this face needn't have one. Such a field tilts a slab's levels, and makes its energy depend on its thickness. So its figures are unreliable, and none is given as a value."], "on_the_method": {"known_error": "None applies, since it gives no value."}}, "run_times": {"this_property": ["The learned potential PET-OMat, first guess at the structure, which DFT may not use (24 atoms): 8 s on 4 vCPUs (Intel Xeon).", "The learned potential PET-OMat, screening and relaxations of candidate slabs, 5 runs (at most 128 atoms): from 3.3 min (1 face) to 23 min (12 faces) on 16 vCPUs, summing to 40 min.", "r²SCAN relaxation in a fixed cell, 4 runs (cell with vacuum, 8 steps): from 26 s (48 atoms, 9 k-points) to 2.1 min (144 atoms, 6 k-points) on 16 vCPUs (AMD EPYC), summing to 4.6 min.", "r²SCAN single point, 14 runs: from 14 s (96 atoms, 2 k-points, cell with vacuum) to 18 min (192 atoms, 36 k-points, cell with vacuum) on 16 vCPUs (AMD EPYC), summing to 42 min.", "r²SCAN single point, 6 runs: from 16 s (24 atoms, 48 k-points) to 31 s (24 atoms, 72 k-points) on 4 vCPUs (AMD EPYC), summing to 2.5 min.", "r²SCAN single point with band energies, 2 runs (cell with vacuum): 71 s (72 atoms, 12 k-points, bands at 16 k-points) and 4.4 min (144 atoms, 8 k-points, bands at 14 k-points) on 16 vCPUs (AMD EPYC).", "r²SCAN single point with band energies, 2 runs (24 atoms, bands at 1 k-point): 10 s (3×3×3 k-mesh) and 10 s (36 k-points) on 4 vCPUs (AMD EPYC).", "HSE06 single point (24 atoms, 3×3×3 k-mesh): 14 s on 16 vCPUs (AMD EPYC).", "HSE06 single point, 2 runs (cell with vacuum): 6.3 min (48 atoms, 4 k-points) and 58 min (96 atoms, 2 k-points) on 16 vCPUs (AMD EPYC).", "Together these used 42 vCPU-hours.", "These runs were for 5 cuts of its faces together."]}}